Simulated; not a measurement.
{"material": "Fm-3m HfN(100) on Cmcm CrB(010)", "family": "joints between two conductors", "design": {"substrate": "CrB", "film": "HfN", "fit": 1}, "method": "One abrupt interface between two stoichiometric slabs in vacuum, at 0 K, with the film strained to the substrate. Indices are on the axes of each space group's standard setting. Each crystal was relaxed beforehand in r²SCAN+rVV10 in VASP. The learned potential PET-MAD ranked its faces and endings, and with D3 chose the arrangement, and but for magnetic metals and some other magnets set the film's thinning and inner displacements and each slab's far face, which DFT holds as they are. r²SCAN+rVV10 in our DFT code (PAW, 480 eV, dipole correction) relaxed up to 6 Å on each side of the interface, and the same atoms of each slab alone, for up to three pairs of endings. The values are those of the pair with the highest work of separation less the cost of its two cuts, which is the potential's less what the bare slabs gain in DFT.", "check_against_measurements": {"summary": "The works were compared with published values for 30 pairs. The 6 pairs of solid elements, whose values rest on estimated surface energies, were 0.27 J/m² off (root mean square), but the 24 of a metal on a carbide, nitride or boride, mostly measured as liquid drops and then raised by 28% (the median by which the solid metals' calculated surface energies exceed their liquids' measured surface tensions), were 1.3 J/m² too high on average, and their differences hardly beat predicting none (1.15 against 1.26 J/m²). The work functions of 41 faces, nearly all of elements, were 0.31 eV off, and 0.11 eV too low on average. Works between other compounds, and the distance, are unchecked. About a fifth of the library was added after this comparison: most of its magnets, ordered alloys and semimetals, every crystal of over 24 atoms, and those with Pr, Nd or a noble gas.", "properties": {"work of separation": {"bar": "missed, with an error in a change of 1.18 J/m², against a bar of 0.45 and 1.44 for predicting no change", "least_change_taken_as_resolved": "1.45 J/m²"}, "contact potential": {"bar": "missed, with an error in a change of 0.41 eV, against a bar of 0.30 and 0.82 for predicting no change", "least_change_taken_as_resolved": "0.45 eV"}}}, "warnings": ["Nothing tests how far the two crystals would react in time, or whether this interface could be grown. Other faces, endings or oxygen contents can give very different values."], "substrate": {"formula": "CrB", "space_group": "Cmcm", "lattice_lengths_A": [2.905, 7.79, 2.899], "face": "(010)", "cells_in_the_ending": 1, "outer_planes_before_relaxing": "Cr, B at 0.6 Å, B at 1.6 Å, Cr at 2.3 Å", "on_the_relaxed_bare_face": "each element's outermost atom lies at a depth of 0.0 Å for Cr and 0.4 Å for B", "bare_work_function_eV": 4.26}, "film": {"formula": "HfN", "space_group": "Fm-3m", "lattice_lengths_A": [4.514, 4.514, 4.514], "face": "(100)", "cells_in_the_ending": 1, "outer_planes_before_relaxing": "HfN, HfN at 2.3 Å", "on_the_relaxed_bare_face": "each element's outermost atom lies at a depth of 0.0 Å for N and 0.2 Å for Hf", "note": "The lattice lengths are the unstrained crystal's, and the bare levels the strained film's.", "bare_work_function_eV": 2.19}, "fit": "4 cells of HfN(100) on 5 of CrB(010), with [01-1] along [10-2], in 42.1 Å² and 108 atoms; the film is strained by +1.7% and +1.5% in the plane and −0.3% along its normal", "values": {"work_of_separation_J_per_m2": 3.19, "shortest_distance_across_A": 2.13, "contact_potential_eV": -2.06}, "standard_errors": {}, "definitions": {"work_of_separation_J_per_m2": "The energy to part the interface into two relaxed slabs, with the film still strained.", "shortest_distance_across_A": "The shortest distance between an atom of the substrate and one of the film.", "contact_potential_eV": "The film's work function less the substrate's, on the bare faces that join."}, "search": ["the learned potential PET-MAD, with D3's dispersion, relaxed 32 placings of 2 pairs of endings, and has a work of separation of 3.13 J/m² for this one", "CrB ends, before relaxing and in one cell of its face, in Cr, B at 0.6 Å, B at 1.6 Å, Cr at 2.3 Å", "HfN ends, before relaxing and in one cell of its face, in HfN, HfN at 2.3 Å"], "other_endings": ["in the same DFT with CrB ending in B, Cr at 0.6 Å, Cr at 2.3 Å, B at 2.9 Å, which ranks 0.21 J/m² behind: contact potential −2.81 eV and work of separation 2.81 J/m², with a bare work function of 5.01 eV for CrB and Hf–B nearest across (its joined cell's furthest atom, of Hf, moved 0.42 Å)"], "bonding": "shortest distance across 2.13 Å (N–Cr, the film's atom first); contacts within 1.17 times their covalent radii and 0.7 Å of both atoms' shortest: N–Cr 2.4 per nm² at 2.13 Å, Hf–Cr 19.0 per nm² at 2.54–3.07 Å, Hf–B 9.5 per nm² at 2.85 Å", "structure": {"cell_A": [[-5.797, 2.905, 0.0], [-2.899, -5.809, 0.0], [0.0, 0.0, 38.4]], "symbols": "Cr B B Cr Cr B B Cr Cr B B Cr Cr B B Cr Cr B B Cr Cr B B Cr Cr B B Cr Cr B B Cr Cr B B Cr Cr B B Cr Cr B B Cr Cr B B Cr Cr B B Cr Cr B B Cr Cr B B Cr Hf N Hf N Hf N Hf N Hf N Hf N Hf N Hf N Hf N Hf N Hf N Hf N Hf N Hf N Hf N Hf N Hf N Hf N Hf N Hf N Hf N Hf N Hf N Hf N", "substrate_atoms": 60, "positions_from_the_learned_potential_A": [[-3.62, -0.0, 7.5], [-5.07, -1.45, 7.93], [-3.62, -1.45, 9.02], [-5.07, -2.9, 9.66], [-3.62, -1.45, 11.27], [-5.07, -2.9, 11.89], [-3.62, -2.9, 12.91], [-5.07, -1.45, 13.52], [-3.65, 0.0, 15.14], [-5.07, -1.49, 15.78], [-3.62, -1.45, 16.81], [-5.04, -3.01, 17.34], [-6.52, -2.91, 7.5], [-5.07, 1.45, 7.93], [-3.62, 1.45, 9.02], [-5.07, 0.0, 9.66], [-3.62, 1.45, 11.27], [-5.07, -0.0, 11.89], [-3.62, 0.0, 12.91], [-5.08, 1.45, 13.52], [-6.54, -2.92, 15.14], [-5.1, 1.47, 15.79], [-3.69, 1.44, 16.81], [-5.19, -0.01, 17.33], [-0.73, -0.0, 7.5], [-2.17, -1.45, 7.93], [-6.52, 1.45, 9.02], [-2.17, -2.9, 9.66], [-6.52, 1.45, 11.27], [-2.17, -2.9, 11.89], [-6.52, -0.0, 12.91], [-2.17, -1.45, 13.52], [-0.7, 0.02, 15.14], [-2.18, -1.42, 15.77], [-0.74, -1.36, 16.81], [-2.05, -2.89, 17.33], [-3.62, -2.91, 7.5], [-5.07, -4.36, 7.93], [-3.62, -4.36, 9.02], [-2.17, 0.0, 9.66], [-3.62, -4.36, 11.27], [-2.17, -0.0, 11.89], [-0.72, 0.0, 12.91], [-5.07, -4.36, 13.52], [-3.59, -2.91, 15.14], [-5.07, -4.35, 15.72], [-3.56, -4.34, 16.81], [-2.2, 0.11, 17.33], [-6.52, -0.0, 7.5], [-7.97, -1.45, 7.93], [-6.52, -1.45, 9.02], [-7.97, -2.9, 9.66], [-6.52, -1.45, 11.27], [-7.97, -2.9, 11.89], [-6.52, -2.9, 12.91], [-7.97, -1.45, 13.52], [-6.52, 0.0, 15.12], [-7.94, -1.47, 15.79], [-6.5, -1.54, 16.81], [-7.97, -2.9, 17.52], [-3.62, -1.43, 30.71], [-2.9, -3.61, 30.9], [-2.9, -3.6, 28.57], [-3.62, -1.43, 28.59], [-3.63, -1.43, 26.33], [-2.9, -3.6, 26.33], [-2.91, -3.62, 24.09], [-3.63, -1.43, 24.13], [-3.63, -1.43, 21.9], [-2.9, -3.62, 21.8], [-3.07, -3.64, 19.53], [-3.63, -1.43, 19.86], [-6.52, 0.03, 30.71], [-5.8, -2.15, 30.9], [-5.8, -2.15, 28.57], [-6.52, 0.03, 28.59], [-6.52, 0.03, 26.33], [-5.8, -2.15, 26.33], [-5.81, -2.15, 24.09], [-6.52, 0.02, 24.07], [-6.53, 0.02, 21.83], [-5.81, -2.16, 21.8], [-5.84, -1.99, 19.53], [-6.52, 0.02, 19.43], [-5.07, -4.33, 30.71], [-1.45, -0.7, 30.9], [-1.45, -0.7, 28.57], [-5.07, -4.33, 28.59], [-5.08, -4.33, 26.33], [-1.45, -0.7, 26.33], [-1.44, -0.7, 24.09], [-5.08, -4.33, 24.07], [-5.08, -4.33, 21.83], [-1.44, -0.7, 21.8], [-1.42, -0.88, 19.53], [-5.07, -4.33, 19.41], [-7.97, -2.88, 30.71], [-4.35, 0.75, 30.9], [-4.35, 0.75, 28.57], [-7.97, -2.88, 28.59], [-7.97, -2.88, 26.33], [-4.35, 0.75, 26.33], [-4.35, 0.76, 24.09], [-7.97, -2.88, 24.06], [-7.98, -2.88, 21.81], [-4.35, 0.75, 21.8], [-4.19, 0.78, 19.52], [-7.98, -2.89, 19.59]], "relaxed_positions_A": [[-3.62, -0.0, 7.5], [-5.07, -1.45, 7.93], [-3.62, -1.45, 9.02], [-5.07, -2.9, 9.66], [-3.62, -1.45, 11.27], [-5.07, -2.9, 11.89], [-3.62, -2.9, 12.91], [-5.08, -1.45, 13.54], [-3.64, 0.0, 15.15], [-5.06, -1.47, 15.8], [-3.62, -1.45, 16.85], [-5.05, -2.99, 17.34], [-6.52, -2.91, 7.5], [-5.07, 1.45, 7.93], [-3.62, 1.45, 9.02], [-5.07, 0.0, 9.66], [-3.62, 1.45, 11.27], [-5.07, 0.0, 11.89], [-3.62, 0.0, 12.91], [-5.08, 1.45, 13.54], [-6.53, -2.91, 15.16], [-5.09, 1.47, 15.82], [-3.67, 1.44, 16.84], [-5.16, -0.01, 17.34], [-0.73, -0.0, 7.5], [-2.17, -1.45, 7.93], [-6.52, 1.45, 9.02], [-2.17, -2.9, 9.66], [-6.52, 1.45, 11.27], [-2.17, -2.9, 11.89], [-6.52, 0.0, 12.91], [-2.17, -1.45, 13.54], [-0.71, 0.01, 15.15], [-2.18, -1.43, 15.79], [-0.74, -1.38, 16.84], [-2.09, -2.89, 17.34], [-3.62, -2.91, 7.5], [-5.07, -4.36, 7.93], [-3.62, -4.36, 9.02], [-2.17, 0.0, 9.66], [-3.62, -4.36, 11.27], [-2.17, 0.0, 11.89], [-0.72, 0.0, 12.91], [-5.07, -4.36, 13.53], [-3.61, -2.9, 15.15], [-5.07, -4.36, 15.77], [-3.57, -4.34, 16.84], [-2.19, 0.08, 17.34], [-6.52, -0.0, 7.5], [-7.97, -1.45, 7.93], [-6.52, -1.45, 9.02], [-7.97, -2.9, 9.66], [-6.52, -1.45, 11.27], [-7.97, -2.9, 11.89], [-6.52, -2.9, 12.91], [-7.97, -1.45, 13.54], [-6.52, 0.0, 15.14], [-7.95, -1.47, 15.82], [-6.5, -1.52, 16.84], [-7.97, -2.9, 17.51], [-3.62, -1.44, 30.74], [-2.9, -3.62, 30.93], [-2.9, -3.62, 28.59], [-3.62, -1.44, 28.62], [-3.62, -1.44, 26.35], [-2.9, -3.62, 26.35], [-2.9, -3.65, 24.11], [-3.62, -1.44, 24.15], [-3.62, -1.44, 21.91], [-2.89, -3.62, 21.84], [-3.06, -3.67, 19.56], [-3.62, -1.44, 19.87], [-6.52, 0.01, 30.74], [-5.8, -2.17, 30.93], [-5.8, -2.17, 28.59], [-6.52, 0.01, 28.62], [-6.52, 0.01, 26.35], [-5.8, -2.17, 26.35], [-5.82, -2.17, 24.11], [-6.52, 0.01, 24.12], [-6.52, 0.01, 21.87], [-5.8, -2.17, 21.84], [-5.83, -2.0, 19.56], [-6.52, 0.01, 19.49], [-5.07, -4.35, 30.74], [-1.45, -0.72, 30.93], [-1.45, -0.71, 28.59], [-5.07, -4.35, 28.62], [-5.07, -4.35, 26.35], [-1.45, -0.71, 26.35], [-1.42, -0.71, 24.11], [-5.07, -4.35, 24.12], [-5.07, -4.35, 21.87], [-1.45, -0.71, 21.84], [-1.41, -0.89, 19.56], [-5.07, -4.35, 19.46], [-7.97, -2.89, 30.74], [-4.35, 0.74, 30.93], [-4.35, 0.74, 28.59], [-7.97, -2.89, 28.62], [-7.97, -2.89, 26.35], [-4.35, 0.74, 26.35], [-4.35, 0.76, 24.11], [-7.97, -2.89, 24.09], [-7.97, -2.9, 21.85], [-4.35, 0.73, 21.84], [-4.19, 0.79, 19.56], [-7.97, -2.9, 19.64]], "largest_force_eV_per_A": 0.044}, "run_times": ["structure search with the learned potential PET-MAD and D3 (108 atoms): 177 s on 16 vCPUs (Intel Xeon).", "r²SCAN+rVV10 relaxation of a slab in our DFT code, 5 runs (48 to 108 atoms): 89 to 410 s each on 16 vCPUs (AMD EPYC).", "r²SCAN+rVV10 single point of a slab in our DFT code, 5 runs (48 to 108 atoms): 41 to 318 s each on 16 vCPUs (AMD EPYC)."]}